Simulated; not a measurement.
{"formula": "Na5OsO6", "space_group": "C2/m", "property": "phonon spectrum", "method": {"name": "harmonic phonons by finite displacements in r²SCAN", "program": "The DFT code for the forces and phonopy 4.13 for the interpolation, with our own scripts for the force constants and sums", "known_error": "In our tests of r²SCAN on magnetic insulators, mostly with a U, the highest optical frequency at Γ, without any longitudinal shift, was typically 1% from the measured one and at worst 35% (17 crystals), and the entropy, which lacks the spins' part, up to 22% too low (4)."}, "notes": ["The force constants are from frozen waves at 6 distinct wavevectors, on a superlattice that is at least 11 Å across.", "The sums over the modes are given whether or not the crystal survives to each temperature, and leave out anharmonicity, thermal expansion and the spins' part.", "An instability between the calculated wavevectors could be missed, as could a weak one to a uniform strain.", "The Debye temperature is that of a Debye spectrum with the same mean frequency, and can lie far from the usual one, which rests on the sound waves.", "The dispersion's lines are in the reciprocal axes of the conventional cell, and run from Γ up to the wave that doubles the primitive cell. A point with * is interpolated, which is least sure for the lowest branches, and can make a real mode imaginary. Without the LO–TO splitting, its longitudinal modes may be too low at ζ = 0, and any interpolated point is less sure.", "Wavevectors q are in the reciprocal axes of the conventional cell. After ≡ comes the shortest equivalent one.", "The values leave out spin–orbit coupling.", "The remaining notes are on the crystal's structure and ground state.", "The magnetic orders were compared without spin–orbit coupling, which is strong on Os, and can change which is lowest.", "r²SCAN can choose the wrong magnetic order, or give one to a crystal that really has none."], "caution": "Some of these results are doubtful; see the notes after them.", "values": {"has_imaginary_modes": false, "highest_frequency_cm-1": 737, "optical_frequencies_at_gamma_cm-1": [70, 152, 170, 171, 190, 198, 212, 228, 232, 241, 242, 252, 258, 261, 270, 279, 294, 316, 332, 340, 341, 387, 421, 424, 450, 457, 472, 523, 526, 542, 550, 634, 737], "frequencies_at_zone_boundary_cm-1": {"q = (1/2, 1/2, 1/2)": [60, 90, 101, 123, 130, 157, 160, 176, 184, 199, 201, 211, 226, 228, 252, 258, 269, 270, 286, 289, 313, 331, 348, 377, 408, 438, 445, 450, 454, 466, 519, 555, 587, 589, 636, 685], "q = (1, 0, 0) ≡ (0, 1, 0)": [63, 80, 90, 117, 138, 153, 156, 161, 190, 213, 214, 222, 232, 236, 240, 250, 274, 283, 285, 287, 311, 333, 342, 363, 401, 426, 446, 451, 456, 467, 501, 524, 554, 635, 656, 680], "q = (0, 0, 1/2)": [66, 69, 78, 112, 135, 155, 183, 184, 190, 211, 214, 221, 233, 241, 258, 261, 269, 274, 277, 293, 315, 325, 346, 350, 397, 411, 450, 456, 462, 463, 509, 520, 543, 590, 676, 705], "q = (1/2, 1/2, 0)": [67, 80, 92, 124, 143, 158, 164, 184, 190, 201, 214, 216, 225, 239, 250, 265, 266, 275, 279, 296, 319, 331, 344, 353, 396, 430, 449, 451, 457, 463, 502, 542, 558, 592, 666, 681], "q = (1, 0, 1/2) ≡ (0, 1, 1/2)": [71, 98, 118, 118, 140, 157, 157, 176, 186, 198, 206, 218, 228, 228, 242, 244, 258, 275, 281, 304, 333, 334, 342, 354, 415, 442, 446, 448, 454, 457, 519, 558, 573, 594, 648, 659]}, "dispersion_cm-1": {"(ζ, 0, 0)": {"ζ = 0": [0, 0, 0, 70, 152, 170, 171, 190, 198, 212, 228, 232, 241, 242, 252, 258, 261, 270, 279, 294, 316, 332, 340, 341, 387, 421, 424, 450, 457, 472, 523, 526, 542, 550, 634, 737], "ζ = 1/2*": [66, 81, 90, 119, 147, 159, 167, 183, 184, 198, 209, 227, 230, 240, 253, 255, 264, 276, 285, 291, 324, 335, 345, 347, 401, 421, 441, 456, 460, 465, 506, 529, 578, 588, 655, 687], "ζ = 1": [63, 80, 90, 117, 138, 153, 156, 161, 190, 213, 214, 222, 232, 236, 240, 250, 274, 283, 285, 287, 311, 333, 342, 363, 401, 426, 446, 451, 456, 467, 501, 524, 554, 635, 656, 680]}, "(0, ζ, 0)": {"ζ = 0": [0, 0, 0, 70, 152, 170, 171, 190, 198, 212, 228, 232, 241, 242, 252, 258, 261, 270, 279, 294, 316, 332, 340, 341, 387, 421, 424, 450, 457, 472, 523, 526, 542, 550, 634, 737], "ζ = 1/2*": [48, 54, 72, 84, 146, 163, 176, 180, 183, 207, 224, 229, 234, 240, 246, 249, 273, 274, 276, 296, 311, 333, 343, 354, 393, 425, 432, 453, 454, 471, 513, 522, 554, 589, 634, 721], "ζ = 1": [63, 80, 90, 117, 138, 153, 156, 161, 190, 213, 214, 222, 232, 236, 240, 250, 274, 283, 285, 287, 311, 333, 342, 363, 401, 426, 446, 451, 456, 467, 501, 524, 554, 635, 656, 680]}, "(0, 0, ζ)": {"ζ = 0": [0, 0, 0, 70, 152, 170, 171, 190, 198, 212, 228, 232, 241, 242, 252, 258, 261, 270, 279, 294, 316, 332, 340, 341, 387, 421, 424, 450, 457, 472, 523, 526, 542, 550, 634, 737], "ζ = 1/4*": [43, 47, 72, 80, 153, 154, 180, 186, 194, 207, 223, 226, 240, 240, 255, 260, 263, 277, 286, 286, 322, 332, 333, 344, 394, 417, 433, 453, 460, 469, 515, 521, 543, 574, 647, 728], "ζ = 1/2": [66, 69, 78, 112, 135, 155, 183, 184, 190, 211, 214, 221, 233, 241, 258, 261, 269, 274, 277, 293, 315, 325, 346, 350, 397, 411, 450, 456, 462, 463, 509, 520, 543, 590, 676, 705]}}, "density_of_states": {"bin_width_cm-1": 40, "percent_of_modes": [0, 4, 6, 6, 9, 12, 12, 7, 9, 2, 6, 9, 2, 5, 4, 2, 2, 2, 0]}, "mean_frequency_cm-1": 318, "mean_frequency_by_element_cm-1": {"Na": 216, "Os": 194, "O": 423}, "debye_temperature_of_the_mean_frequency_K": 610, "widest_gap_cm-1": 25, "branch_groups": [{"branches": 4, "range_cm-1": [0, 124], "kinetic_energy_percent": {"Os": 48, "Na": 36, "O": 16}}, {"branches": 20, "range_cm-1": [130, 378], "kinetic_energy_percent": {"Na": 66, "O": 31}}, {"branches": 6, "range_cm-1": [387, 472], "kinetic_energy_percent": {"O": 90}}, {"branches": 6, "range_cm-1": [497, 737], "kinetic_energy_percent": {"O": 94}}], "zero_point_energy_meV_per_atom": 59.1, "vibrational_free_energy_meV_per_atom": {"50 K": 59, "100 K": 57, "200 K": 48, "298 K": 30, "600 K": -62, "1000 K": -240}, "vibrational_entropy_J_per_K_mol_atoms": {"50 K": 1.3, "100 K": 5.0, "200 K": 13.6, "298 K": 20.9, "600 K": 36.4, "1000 K": 48.6}, "isochoric_heat_capacity_J_per_K_mol_atoms": {"50 K": 2.8, "100 K": 8.5, "200 K": 16.4, "298 K": 20.1, "600 K": 23.5, "1000 K": 24.4}, "isochoric_specific_heat_at_298_K_J_per_g_K": 0.601, "mean_on_site_force_constant_N_per_m": {"Na": 72, "Os": 746, "O": 189}, "rms_displacement_along_one_axis_at_298_K_Å": {"Na": 0.117, "Os": 0.064, "O": 0.084}, "rms_displacement_along_one_axis_at_0_K_Å": {"Na": 0.064, "Os": 0.028, "O": 0.056}, "rms_displacement_by_axis_at_298_K_Å": {"Na": {"a": 0.131, "b": 0.1, "c": 0.13}, "Os": {"a": 0.065, "b": 0.063, "c": 0.066}, "O": {"a": 0.084, "b": 0.083, "c": 0.085}}}, "structure": {"cell": {"a": 5.637, "b": 9.681, "c": 5.546, "beta": 110.55}, "sites": [["Na", "2a", 0, 0, 0], ["Na", "4g", 0, 0.3234, 0], ["Na", "4h", 0, 0.1676, 0.5], ["Os", "2d", 0, 0.5, 0.5], ["O", "4i", 0.2998, 0, 0.7033], ["O", "8j", 0.2116, 0.3595, 0.717]], "relaxed_in": "r²SCAN", "starting_structure": "a calculated one from the Materials Project"}, "ground_state": {"method": "r²SCAN", "program": "dft", "energy_above_hull_meV_per_atom": 0, "magnetic_order": "antiferromagnetic"}, "notes_on_the_results": {"notes": ["With so small a gap the electrons are smeared by 0.15 eV, as a metal's are, which can put some of them across it.", "The band gap in r²SCAN is too small for Born charges, so the LO–TO splitting is left out near Γ, and the top of each band of modes may be too low. So may the highest frequency, and any gap between the bands may be too wide or not be real.", "The zone's boundary is listed only where a wave doubles the cell. The softest mode there has 78% of its kinetic energy on Na and 15% on Os. Na moves furthest.", "The forces are those of its calculated antiferromagnetic order at 0 K.", "The remaining notes are on the crystal's structure and ground state.", "Without a U, the gap in r²SCAN of a compound with moments on an open d shell can be several times too narrow."]}, "run_times": {"this_property": ["r²SCAN single point, 99 runs (spin-polarised): from 30 s (24 atoms, 252 k-points) to 5.2 min (48 atoms, 126 k-points) on 16 vCPUs (AMD EPYC), summing to 3.7 h.", "phonopy, phonon spectrum and thermal properties from given force constants (12 atoms): 3 s on 4 vCPUs (Intel Xeon).", "phonopy, phonon density of states from given force constants (12 atoms): 2 s on 4 vCPUs (Intel Xeon).", "phonopy, phonon dispersion from given force constants (12 atoms): 1 s on 4 vCPUs (Intel Xeon).", "Together these used 59 vCPU-hours."]}}